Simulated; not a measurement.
{"formula": "Ba3InGa", "space_group": "Cmcm", "property": "one free layer's structure and bands, and the energy to peel it off the crystal", "method": {"name": "r²SCAN+rVV10", "program": "dft", "known_error": "In our tests its exfoliation energies lay within the wide scatter of measurements for three crystals and 35% under the one measurement for a fourth, and of gapless layers only graphene has been compared, whose work function it put 0.3 eV too low."}, "notes": ["The layer's values leave out spin–orbit coupling.", "The layer was relaxed with about 14 Å of vacuum between its images, keeping its symmetry, and wasn't tested for distortions or unstable vibrations. Its cell is converged to about 0.3% by its stress, with any steps made between relaxations in fixed cells.", "The space group and the ground state are the bulk crystal's, as are the sizes of the errors in the later notes, though their warnings about the method hold for the layer too."], "caution": "Some of these results are doubtful; see the notes after them.", "structure": {"free_layer": {"layer_group_in_its_standard_setting": "p4/nmm", "cell": {"a": 5.919, "b": 5.919, "gamma": 90.0}, "columns": ["element", "x", "y", "height_Å"], "atoms": [["Ba", 0.0, 0.5, -3.929], ["Ba", 0.5, 0.0, -3.929], ["Ba", 0.0, 0.5, 0.0], ["Ba", 0.5, 0.0, 0.0], ["Ba", 0.0, 0.5, 3.929], ["Ba", 0.5, 0.0, 3.929], ["In", 0.5, 0.5, -2.087], ["In", 0.0, 0.0, 2.087], ["Ga", 0.0, 0.0, -2.148], ["Ga", 0.5, 0.5, 2.148]], "relaxed_in": "r²SCAN+rVV10"}, "bulk_crystal": {"cell": {"a": 5.928, "b": 23.748, "c": 5.909}, "sites": [["Ba", "4c", 0, 0.0811, 0.25], ["Ba", "4c", 0, 0.2501, 0.25], ["Ba", "4c", 0, 0.4192, 0.25], ["In", "4c", 0, 0.6634, 0.25], ["Ga", "4c", 0, 0.8377, 0.25]], "relaxed_in": "r²SCAN+rVV10", "starting_structure": "a calculated one from the Alexandria database"}}, "values": {"exfoliation_energy_meV_per_Å2": 37.6, "exfoliation_energy_meV_per_atom": 132, "layer_band_gap_eV": 0.0, "layer_states_at_fermi_level_per_eV_per_atom": 0.7, "layer_work_function_eV": 2.5, "layer_magnetic_order": null, "layer_thickness_between_outermost_nuclei_Å": 7.86, "layer_strain_when_freed_percent": {"least": -0.2, "greatest": 0.2}, "layer_spacing_in_the_crystal_Å": 11.87, "shortest_contact_between_layers_Å": 4.84}, "ground_state": {"method": "r²SCAN+rVV10", "program": "dft", "energy_above_hull_meV_per_atom": 78, "magnetic_order": "antiferromagnetic"}, "notes_on_the_results": {"notes": ["Those differ slightly, which adds to the error of any difference between the runs, and can by itself fail a check.", "The crystal's moments died in the free layer, and its values are without them. But its runs passed through a lower state on the way, so it may well be magnetic, and no order is given.", "The shortest contact between the crystal's layers is Ba–Ba, which may be partly a chemical bond, unlike those in the van der Waals crystals of our tests.", "The remaining notes are on the crystal's structure and ground state.", "DFT often gives a metal weak moments that the real one lacks, so this one's may not be real."]}, "run_times": {"this_property": ["r²SCAN+rVV10 single point, 3 runs (20 atoms, 300 k-points, spin-polarised): 95 s to 6.3 min each on 16 vCPUs (AMD EPYC), summing to 13 min.", "r²SCAN+rVV10 single point, 2 runs (10 atoms, 100 k-points, spin-polarised, cell with vacuum): 90 s to 2.0 min each on 16 vCPUs (AMD EPYC).", "r²SCAN+rVV10 single point (10 atoms, 100 k-points, cell with vacuum): 55 s on 4 vCPUs (AMD EPYC).", "r²SCAN+rVV10 relaxation in a fixed cell (10 atoms, 100 k-points, cell with vacuum, 4 steps): 51 s on 16 vCPUs (AMD EPYC).", "r²SCAN+rVV10 single point with band energies (10 atoms, 100 k-points, bands at 40 k-points, cell with vacuum): 23 s on 16 vCPUs (AMD EPYC).", "Together these used 4.8 vCPU-hours."]}}